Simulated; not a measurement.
{"property": "adsorption energy", "adsorbate": "H2O2", "adsorbate_name": "hydrogen peroxide", "adsorbate_formula": "H2O2", "surface": "amorphous SiO₂ with 4.1 OH per nm²", "series": ["Adsorption of oxidants on amorphous SiO₂ with 4.1 OH per nm², changing the oxidant", "Adsorption of H2O2 on hydroxylated amorphous oxides, changing the oxide", "Adsorption of H2O2 on hydroxylated SiO₂, changing its form and face", "Adsorption of H2O2 on the metals, nitrides and oxides that meet in selective deposition, changing the surface", "Adsorption of H2O2 on amorphous SiO₂, changing how the surface is ended"], "definition": "The energy of the slab with one adsorbate, less those of the relaxed clean slab and the free adsorbate, so that a negative one means binding. It has no zero-point, thermal or spin–orbit term.", "method": "Plane-wave PAW DFT, with a dipole correction and Gaussian smearing of 0.01 eV, extrapolated to none. r²SCAN+rVV10 relaxed the slabs at a cutoff of 570 eV with the Γ point. rev-vdW-DF2, RPBE-D3, HSE06-D3 and ωB97M-V are self-consistent single points on those structures, at 510 eV (570 for ωB97M-V). D3 is the dftd3 library's, with zero damping for RPBE and Becke–Johnson damping for HSE06. The free adsorbate is in a box, at Γ. The DFT code's cutoffs are the middle of a smooth edge, and its single points have its search for lower electronic states. The slab's runs have no spin, and that with the adsorbate was tested for a magnetic state.", "slab": "The slab was cut from a glass that the learned potential PET-MAD-S 1.6 quenched from the melt, and that r²SCAN+rVV10 relaxed to zero stress. Its lower part is held, and the cut bonds there are capped with H or OH. That potential chose which silanols to condense, and annealed the top, and r²SCAN+rVV10 then chose among several forms. Its cell has 60 O, 29 Si and 12 H, and one adsorbate on one side, which is 0.69 per nm².", "search": "The learned potential PET-MAD with D3 proposed poses from 80 starts and 48 further moves. DFT took a few steps in 10 trials, and went on to relax 4. The search was for the whole molecule, and didn't look for its reactions, whose products may lie much lower. Starts were put in contact, so a barrier may lie between the gas and a structure here.", "known_errors": "Against 14 measured energies of small molecules on hydroxylated silica, r²SCAN+rVV10 failed our check. It missed them by 0.51 eV on average (95% of their mean), mostly binding too strongly, and changes between like cases by 0.30 eV (326%). The other methods' errors in the energies were 83% in rev-vdW-DF2, 78% in RPBE-D3, 101% in HSE06-D3 and 93% in ωB97M-V. All but one of those cases set a powder against the best site of a small patch of glass, which has deep hollows and strained Si. They leave out additions across a Si–O bond, by a rule made after the first results. On quartz, the one crystal, r²SCAN+rVV10's error was 5%. In 76 adsorptions of molecules on silicon and, less often, its oxide and nitride, mostly weak ones, the mean differences from our values corrected to CCSD(T) were 8% (0.05 eV) for r²SCAN+rVV10, 10% for rev-vdW-DF2, 12% for ωB97M-V, 15% for RPBE-D3 and 17% for HSE06-D3. In 70 random cases, two searches that were at least as thorough as this one differed by over 0.05 eV in five (by up to 1.2 eV, or about 50%), and in a sixth only one of them found a minimum with the molecule whole. So a lower structure is missed in a few per cent or more. In 25 cases, 1.3 to 2 times the area moved the energy by 0.02 eV on average (1%), and 0.19 at most. In 27 cases on nine crystalline faces, a slab half as thick again moved it by 0.01 eV on average (1%) and 0.08 at most, but on rutile TiO₂(110) the thickness moved it by up to 0.3 eV (12%). ", "notes": ["This is one patch of 1.5 nm² of one glass, whose sites differ from each other and from other patches'. It has strained small rings, and hollows about 5 Å deep.", "The energies here count from a higher, metastable form."], "adsorption_energy_eV": {"r²SCAN+rVV10": -0.81, "rev-vdW-DF2": -0.75, "RPBE-D3": -0.67, "HSE06-D3": -0.73, "ωB97M-V": -0.75}, "agreement": "The 5 functionals agree on the sign. They span 0.14 eV, or 17% of r²SCAN+rVV10's value.", "log10_of_the_desorption_rate_per_s": {"about": "Only an estimate, which takes the binding energy for the barrier. Its prefactor of 1e15 per second is assumed, and could be off by two or three powers of ten. Each 0.1 eV of error in the energy is about another, and r²SCAN+rVV10 mostly binds too strongly, so the true rate is probably higher, and may lie outside the range. A reaction may come first.", "150 °C": {"r²SCAN+rVV10": 5, "range_over_the_functionals": [5, 7]}, "300 °C": {"r²SCAN+rVV10": 8, "range_over_the_functionals": [8, 9]}}, "in_r²SCAN+rVV10": {"geometry": {"about": "A bond here is a distance within 0.4 Å of the sum of two covalent radii, or 0.3 Å with H.", "binding": "No atom of it is within bonding distance of the surface. It donates 2 hydrogen bonds and accepts 1 hydrogen bond.", "hydrogen_bonds_ang": [{"surface O–H···O": 1.67}, {"adsorbate O–H···O": 1.87}, {"adsorbate O–H···O": 2.28}], "height_of_its_lowest_O_over_the_outermost_O_ang": -1.18, "its_most_changed_bonds_free_and_adsorbed_ang": {"O–H": [[0.966, 0.978], [0.965, 0.97]], "O–O": [[1.451, 1.45]]}, "largest_move_in_the_slab_but_for_H_ang": {"O": 0.06}, "shortest_distance_to_its_periodic_images_ang": 10.17}, "parts_of_the_energy_eV": {"straining_the_slab": 0.07, "straining_the_adsorbate": 0.02, "joining_the_two_in_those_shapes": -0.9}, "rVV10's_term_within_the_whole_eV": -0.16, "bader_charges_e": {"net_on_the_adsorbate's_atoms": 0.01, "at_its_closest_bonds_before_and_after": {"surface H (which had bonds to 1 O)": [0.62, 0.66], "adsorbate O (which had bonds to 1 H and 1 O)": [-0.57, -0.65], "surface O (which had bonds to 1 H and 1 Si)": [-1.44, -1.44], "adsorbate H (which had bonds to 1 O)": [0.57, 0.63]}}, "dipole_of_the_free_adsorbate_debye": 1.75, "shift_of_the_vacuum_level_on_adsorption_eV": 0.21, "vibrations": {"about": "Harmonic and unscaled. The slab is fixed. Modes against the surface are rough, and those under 100 cm⁻¹ aren't listed.", "free_per_cm": [3758, 3757, 1439, 1333, 942, 377], "adsorbed_per_cm": [3699, 3545, 1473, 1350, 954, 663, 347, 237, 174, 114], "change_of_zero_point_energy_on_adsorption_eV": 0.07}, "other_relaxed_structures": [{"binding": "No atom of it is within bonding distance of the surface. It donates 2 hydrogen bonds and accepts 2 hydrogen bonds.", "energy_from_the_same_zero_eV": -0.76}], "structure": {"about": "In Å, from the slab's nearest atom, with z along the outward normal.", "cell_ang": [[12.048, 0.0, 0.0], [-0.184, 12.041, 0.0], [0.0, 0.0, 28.0]], "adsorbate": ["O 2.27 -0.98 -0.13", "O 0.93 -1.25 -0.60", "H 2.72 -0.87 -0.98", "H 0.73 -2.13 -0.21"], "nearest_atoms_of_the_slab": ["H 0.00 0.00 0.00", "O -0.40 -3.58 0.10", "O 2.08 0.04 -2.97", "H -0.50 -4.08 0.91", "O -0.59 0.77 0.20", "O -1.00 -2.72 -2.21", "Si -1.41 -3.86 -1.16", "O 2.30 -2.62 -3.38", "Si 1.65 -1.22 -3.94", "Si 1.53 1.59 -2.86", "O 0.02 1.60 -2.27", "O 0.03 -1.25 -4.04", "Si -0.51 2.06 -0.78", "O 2.32 2.63 -1.89", "H -2.39 0.42 0.29", "Si -1.25 -2.16 -3.70"]}}, "orbital_levels_from_the_vacuum_eV": {"about": "A thin slab's edges differ from a thick crystal's, and may be those of either face. An empty level within 1.2 eV of the vacuum is left out.", "r²SCAN+rVV10": {"clean_slab_over_the_whole_zone": {"highest_filled": -8.15, "lowest_empty": -1.94}, "free_adsorbate": {"highest_filled": -6.84}, "with_the_adsorbate_on_the_mesh": {"highest_filled": -7.59, "lowest_empty": -2.12, "shares_of_those_on_the_adsorbate": [0.93, 0.04]}}, "HSE06": {"clean_slab_over_the_whole_zone": {"highest_filled": -9.09, "lowest_empty": -1.75}, "free_adsorbate": {"highest_filled": -7.98}, "with_the_adsorbate_on_the_mesh": {"highest_filled": -8.65, "lowest_empty": -1.91, "shares_of_those_on_the_adsorbate": [0.92, 0.04]}}}, "runs_below": "They are those on the slab with its adsorbate, and any that ran out of memory. The references' had like inputs, and are left out with their warnings. The first steps were stopped after six on purpose, which the DFT code can call a failure.", "run_times": ["search for poses with the learned potential PET-MAD-S 1.6.0 and D3 (105 atoms): 1,031 s on 16 vCPUs (Intel Xeon).", "r²SCAN+rVV10 first steps from several poses in the DFT code, 3 runs (105 atoms): 196 to 807 s each on 8 vCPUs (Intel Xeon).", "r²SCAN+rVV10 relaxation, 4 runs (105 atoms): 57 to 243 s each on 8 vCPUs (AMD EPYC).", "r²SCAN+rVV10 forces at displaced structures, for vibrations, in the DFT code (105 atoms): 679 s on 8 vCPUs (Intel Xeon).", "r²SCAN+rVV10 single point, 2 runs (105 atoms): 106 to 165 s each on 8 vCPUs (AMD EPYC).", "rev-vdW-DF2 and RPBE single points (105 atoms): 45 s on 8 vCPUs (AMD EPYC).", "HSE06 single point (105 atoms): 18 s on one H200.", "ωB97M-V single point (105 atoms): 22 s on one H200."]}